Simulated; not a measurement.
{"fragment": "CH3CHCH2", "formula": "C3H6", "face": "Co(0001)", "about": "Part of a network of reactions for the thermal atomic layer deposition of Co on itself. The slab was cut from the crystal at rev-vdW-DF2's lattice (a = 2.478, c = 4.003 Å), and is 6.0 Å thick, with its lowest 50% of atoms held. It's a magnet in rev-vdW-DF2, with up to 1.7 μB on an atom, and the learned potentials that proposed its structures take no spin. In rev-vdW-DF2's tests of this slab with Cl, CO and an adatom, a finer k-mesh than the energies' moved an energy of adsorption by up to 0.02 eV (1.2%), a wider cell (where the site was the same) by 0.01 eV (0.7%), and more held layers by 0.02 eV (0.9%), where the percentages are of those energies' mean size. r²SCAN+rVV10 makes the clean slab a stronger magnet than rev-vdW-DF2 does (1.80 μB an atom against 1.67), and can stand apart on it: counted from CH₄ and H₂, it puts a C atom 0.67 eV higher, against at most 0.13 on the pure metals without spin.", "method": "Plane-wave PAW DFT. rev-vdW-DF2 made the structures and vibrations, from starts that learned potentials proposed, and r²SCAN+rVV10, optB88-vdW and RPBE are single points on those structures. optB88-vdW is close kin to rev-vdW-DF2, so their agreement shows little, and RPBE has no dispersion, so it binds large fragments too weakly. A star marks what is adsorbed. Each fragment is alone in its cell on a clean face, where a film that grows is crowded and rough. Energies are electronic, with no zero-point energy unless they say so. The slab is Co64, with its lowest 32 atoms held, in a cell of 0.85 nm² by 22.5 Å, with a dipole correction. Its k-mesh is 2×2 shifted for structures and 3×3 shifted for energies, which are extrapolated from a Gaussian smearing of 0.2 eV. Each energy had a search for lower electronic states. rev-vdW-DF2's also tested for a magnet, and the other methods have spin only where it found one. Free molecules and solids were relaxed in rev-vdW-DF2 too, in cells and meshes of their own, and each method has one cutoff for them and the slab. Atoms count as bonded within 1.22 times the sum of their covalent radii plus 0.1 Å, and hollows of different stacking aren't told apart. Wavenumbers are with the slab held still, so by the reduced mass the stretch of a bond to one of its atoms is too low, by up to about half where that atom is much the lighter.", "search": "The learned potential PET-MAD relaxed 112 starts, which were made by docking it at random sites. It then tried 64 changes to the lowest. Another learned potential relaxed 144 more starts. DFT relaxed 5 of the proposed structures.", "known_errors": ["Against 9 binding energies of H, O and small molecules on Ru, Rh and Ir, derived from measurements, the mean absolute error was 0.33 eV (29% of the mean size) in rev-vdW-DF2, 0.49 (43%) in r²SCAN+rVV10, 0.33 (29%) in optB88-vdW and 0.29 (25%) in RPBE. In rev-vdW-DF2, all of them were too strong. RPBE's error is mostly that of NH₃ and two alkanes, which it binds too weakly or not at all. In rev-vdW-DF2, 7 differences between them of over 0.2 eV (0.61 on average) were 25% off, and 100% had the right sign. So rev-vdW-DF2 missed our pass mark (0.2 eV and 25%, with differences under 50% off and 85% right in sign). Trends between faces are barely tested. No measured case had a halogen, a precursor or a large ligand, or was on Mo or a compound.", "A random 75 early fragments were searched again, about three times as hard and from another seed. In rev-vdW-DF2 that found a state over 0.1 eV lower (3% of a mean formation energy) in 6 of them, by at most 0.8 eV. The larger ones among them had had about 50 to 65 starts on PET-MAD, where later ones have 112."], "adsorption_energy_eV": {"reaction": "CH3CHCH2(g) → CH3CHCH2*", "rev-vdW-DF2": -1.15, "r²SCAN+rVV10": -1.34, "optB88-vdW": -1.06, "RPBE": -0.07, "range": "1.27 eV, 140% of their mean size (0.28 eV without RPBE)", "signs": "agree"}, "formation_energy_eV": {"reaction": "3 CH4(g) → CH3CHCH2* + 3 H2(g)", "rev-vdW-DF2": 1.68, "r²SCAN+rVV10": 1.82, "optB88-vdW": 1.74, "RPBE": 2.96, "range": "1.28 eV, 62% of their mean size (0.14 eV without RPBE)", "signs": "agree"}, "desorption": {"about": "Whole, by detailed balance with an ideal gas, assuming that every collision sticks with no barrier, on 15 sites a nm². It may react sooner. The adsorbate's atoms vibrate harmonically on a rigid slab, with imaginary modes and those under 50 cm⁻¹ raised to that, which understates the entropy of what is loosely bound.", "°C": [200, 300, 400], "rev-vdW-DF2_zero_point_change_on_adsorbing_eV": -0.01, "free_energy_of_adsorption_at_10_Pa_eV": {"rev-vdW-DF2": [0.13, 0.4, 0.66], "r²SCAN+rVV10": [-0.07, 0.2, 0.47], "optB88-vdW": [0.22, 0.49, 0.75]}, "log10_rate_constant_per_s": {"rev-vdW-DF2": [5.5, 7.6, 9.0], "r²SCAN+rVV10": [3.4, 5.8, 7.5], "optB88-vdW": [6.4, 8.3, 9.7], "range": [3.0, 2.5, 2.2]}, "unbound_at_this_structure_or_too_weakly_bound_for_a_rate_in": ["RPBE"]}, "in_rev-vdW-DF2": {"bonded": "C to 3 Co; C to 1 Co", "bonds_to_the_slab_Å": {"C1–Co(s)": [2.09, 2.2, 2.24], "C4–Co(s)": [2.02]}, "own_bonds_Å": {"C1–H2": 1.13, "C1–H3": 1.12, "C1–C4": 1.45, "C4–H5": 1.1, "C4–C6": 1.51, "C6–H7": 1.11, "C6–H8": 1.1, "C6–H9": 1.1}, "bader_charge_e": -0.31, "bader_charges_e": {"C1": -0.31, "H2": 0.02, "H3": 0.02, "C4": -0.1, "H5": 0.03, "C6": 0.03, "H7": 0.01, "H8": 0.01, "H9": -0.0}, "work_function_eV": {"clean": 5.21, "with_it": 4.43}, "d_band_centre_of_the_bonded_atoms_when_clean_eV": -1.39, "moment_of_the_cell_μB": {"clean": 106.89, "with_it": 105.97}, "largest_move_of_a_slab_atom_Å": 0.13, "wavenumbers_cm-1": "71 110 185 203 242 317 401 431 705 815 867 959 996 1040 1134 1151 1266 1347 1352 1407 1430 2620 2728 2890 2942 2984 2998", "poses_and_their_eV_above_it_on_the_structures_mesh": [["C to 3 Co; C to 1 Co", 0.0], ["C to 3 Co; C to 1 Co", 0.02], ["C to 2 Co (×2)", 0.06]], "structure_Å": "C1 0.00 0.00 1.69; H2 0.98 -0.51 1.93; H3 0.05 1.08 2.00; C4 -1.18 -0.71 2.15; H5 -1.00 -1.74 2.48; C6 -2.25 0.01 2.93; H7 -1.98 0.06 4.00; H8 -3.22 -0.51 2.86; H9 -2.40 1.05 2.57; Co(s) -1.22 -0.66 0.13; Co(s) 1.28 -0.67 0.03; Co(s) 0.03 1.50 0.03"}, "run_times": ["a search for a fragment's poses with the learned potential PET-MAD (73 atoms): 361 s on 16 vCPUs (Intel Xeon).", "relaxations with a learned potential, and not DFT (73 atoms): 21 s on one shared H100.", "rev-vdW-DF2 relaxation of a slab, 6 runs (64 to 73 atoms): 82 to 496 s each on 16 vCPUs (AMD EPYC, Intel Xeon).", "rev-vdW-DF2 single point on a slab, with a search for lower electronic states, 3 runs (64 to 73 atoms): 138 to 294 s each on 16 vCPUs (AMD EPYC, Intel Xeon).", "r²SCAN+rVV10 single point on a slab, with a search for lower electronic states, 2 runs (64 to 73 atoms): 241 to 276 s each on 16 vCPUs (AMD EPYC).", "optB88-vdW single point on a slab, with a search for lower electronic states, 2 runs (64 to 73 atoms): 277 to 425 s each on 16 vCPUs (AMD EPYC, Intel Xeon).", "RPBE single point on a slab, with a search for lower electronic states, 2 runs (64 to 73 atoms): 124 to 154 s each on 16 vCPUs (AMD EPYC).", "rev-vdW-DF2 force constants of an adsorbate by finite differences in the DFT code, 2 runs (73 atoms): 959 to 1,195 s each on 16 vCPUs (AMD EPYC, Intel Xeon)."]}